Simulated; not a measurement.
{"formula": "Mn3FeAs2", "space_group": "Ibam", "property": "altermagnetism and spin splitting", "method": {"name": "r²SCAN", "program": "dft", "known_error": "Its classing of a given order agreed with a second analysis for all 137 antiferromagnets in our tests, so it is as sure as the calculated order and structure."}, "notes": ["The remaining notes are on the crystal's structure and ground state.", "r²SCAN puts the magnetic metals Cr, Fe and Co too low in energy beside many of their compounds, so one that has been made can seem unstable, most of all where that element is among its competing phases.", "r²SCAN can give a metal moments that are too large, or that the real one lacks, and can choose the wrong order.", "r²SCAN's large moments on Mn made several metals' volumes over 5% too large in our tests."], "values": {"is_altermagnet": false, "largest_spin_moment_within_a_sphere_μB": 3.95, "best_other_order_less_best_altermagnet_meV_per_magnetic_atom": -119}, "structure": {"cell": {"a": 5.33, "b": 12.716, "c": 5.331}, "sites": [["Mn", "4a", 0, 0, 0.25], ["Mn", "8j", 0.2526, 0.3341, 0], ["Fe", "4b", 0.5, 0, 0.25], ["As", "8j", 0.2562, 0.1343, 0]], "relaxed_in": "r²SCAN", "starting_structure": "a calculated one from the Alexandria database"}, "ground_state": {"method": "r²SCAN", "program": "dft", "energy_above_hull_meV_per_atom": 16, "magnetic_order": "antiferromagnetic"}, "notes_on_the_results": {"notes": ["In the calculated order, spins are parallel out to 2.67 Å, and opposed in all of the Mn1–Mn2 pairs at 2.82 Å and in all of the Fe–Mn2 pairs at 2.84 Å. An element's sites are numbered as they come in the structure. The real crystal's pattern can be another.", "It isn't an altermagnet, since a translation takes one spin's atoms to the other's, which makes the two spins' bands the same at every k-point. Of the orders that were searched, the best altermagnet lies 119 meV per Mn or Fe atom higher. That compares the best order of each sort on the structure and k-points of the search's rougher runs, and so leaves out what each gains by relaxing."]}}